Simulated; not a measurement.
{"formula": "Ir2Al9", "space_group": "P2_1/c", "property": "core-level shift in X-ray photoemission", "of": {"line": "Al 2p", "reference": "aluminium, in space group 225"}, "method": {"name": "r²SCAN without spin–orbit coupling, with a core electron lifted to the Fermi level on one atom in a supercell of 44 atoms, and the valence electrons relaxed (ΔSCF). Our own script subtracts the reference crystal's result", "program": "VASP 6.6.1", "known_error": "In our tests on 43 lines of metals it missed the measured shifts by 0.3 eV on average, and Pd's and Pt's in intermetallics were about 0.6 too high."}, "notes": ["The sites of Al are numbered as the structure lists them, and a value without a site is the mean over its atoms.", "A positive shift is a higher binding energy than the reference's. The initial-state part is from the level's depth in the ground state, and the screening part is positive where the hole is screened less well than in the reference. Satellites, vibrations and surfaces are left out.", "The level's depth is from the crystal's own cell, and the screening part from two runs of the supercell with the same settings, with the hole and without. There the hole's atom is a species of its own, and the others may have softer PAW files.", "The reference was calculated at its measured structure."], "structure": {"cell": {"a": 6.356, "b": 6.434, "c": 8.709, "beta": 95.09}, "sites": [["Ir", "4e", 0.2637, 0.1232, 0.8312], ["Al", "2a", 0, 0, 0], ["Al", "4e", 0.0984, 0.714, 0.2258], ["Al", "4e", 0.2142, 0.1045, 0.5393], ["Al", "4e", 0.3879, 0.6933, 0.4983], ["Al", "4e", 0.4023, 0.0198, 0.272]], "relaxed_in": "r²SCAN", "starting_structure": "a measured one from the Crystallography Open Database"}, "values": {"binding_energy_from_the_fermi_level_eV": 72.58, "binding_energy_shift_eV": -0.12, "initial_state_part_eV": -0.31, "screening_part_eV": 0.2, "binding_energy_from_the_fermi_level_by_site_eV": {"Al1": 72.81, "Al2": 72.55, "Al3": 72.64, "Al4": 72.57, "Al5": 72.47}, "binding_energy_shift_by_site_eV": {"Al1": 0.11, "Al2": -0.15, "Al3": -0.06, "Al4": -0.13, "Al5": -0.23}, "initial_state_part_by_site_eV": {"Al1": -0.17, "Al2": -0.36, "Al3": -0.24, "Al4": -0.31, "Al5": -0.4}, "screening_part_by_site_eV": {"Al1": 0.28, "Al2": 0.21, "Al3": 0.18, "Al4": 0.18, "Al5": 0.17}, "counted_from": "the Fermi level", "reference_counted_from": "the Fermi level"}, "ground_state": {"method": "r²SCAN", "program": "our DFT code", "energy_above_hull_meV_per_atom": 0, "magnetic_order": "none"}, "run_times": {"this_property": ["VASP, r²SCAN ground state with its core levels, 2 runs: 12 s (1 atom, 23×23×23 k-mesh) and 4.9 min (22 atoms, 280 k-points) on 16 vCPUs (AMD EPYC).", "VASP, r²SCAN ΔSCF core-level binding energy from a ground state and a core-hole run, 6 runs: from 77 s (27 atoms, 4×4×4 k-mesh) to 5.2 min (44 atoms, 36 k-points) on 16 vCPUs (AMD EPYC), summing to 21 min.", "Together these used 6.9 vCPU-hours.", "Its runs, timed or not, include those on its reference."]}}